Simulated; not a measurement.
{"material": "amorphous SiO₂/largely crystalline HfO₂ with an oxide layer of 50% Ac and 50% Ce, at 3.6×10¹⁴ cations/cm²", "family": "thinner and thicker dipole layers between amorphous silica and largely crystalline hafnia", "design": {"dopant": "Ce", "codopant": "Ac", "share": 50, "cations": 4}, "added_cations_1e14_per_cm2": {"Ac": 1.81, "Ce": 1.81}, "method": "Learned potentials made this structure. NEP89 quenched the two films, and PET-MAD relaxed them, and then, with every mass set to 25 u, melted the middle of the stack at 5000 K, held it at 3200 K for 4.5 ps, cooled it to 1400 K in 9 ps and then to 100 K, and relaxed it. r²SCAN at 500 eV (PAW, Γ point, dipole correction) then relaxed it for up to 12 steps, towards 0.12 eV/Å. Atoms tagged 0 stayed where the potentials put them, and those tagged 2 moved as one body. The undoped stacks' and crystalline oxides' values were calculated beforehand in the DFT code, with the same PAW files. A threshold shift is the vacuum step of a blank, which is the same stack with a layer of HfO₂, less this stack's. The blank's layer has as many cations as this one. What HSE06 adds to the blank is taken from a blank with eight. No cell was tested for whether bonds still join the silica to the hafnia.", "check_against_measurements": "At this dose the method failed its check. With La, Al and Y, mean shifts from the blank were 0.165 V off, where predicting no shift gives 0.166, though the three came out in the measured order. From the stack with no layer, which wasn't the check's zero, they were 0.05 V off. The measured values were interpolated or scaled from other doses, and the other elements and quantities are unchecked at this one. No measured shift was compared for Ac. No measured shift was compared for Ce.", "limits": "There is no silicon channel, gate metal or fixed charge, and the layer was put at the interface by hand. The potentials have no explicit long-range electrostatics. PET-MAD's energies favour large dipoles more than r²SCAN's do, so it probably exaggerates differences between layers. The slab's free faces can set its gap. The melt's height is fixed by an assumed volume for each oxide, which the added thickness mostly repeats.", "note": "This is one small glass. Its step scatters from glass to glass by 0.6 to 1.2 V, depending on the layer, so only the mean of many is a prediction. A state's shares are as the DFT code divides it among the atoms, and another division would give other shares.", "zero_of_the_shifts": "The blank only adds HfO₂ to HfO₂, which should shift nothing, yet its vacuum step lies 0.21 ± 0.05 V from that of the stack with no layer, for an unknown cause. So the zero of these shifts is unsure by about that much, and those from the blank were mostly more negative than the measured ones.", "threshold_shift_of_all_cells_V": {"mean": -0.385, "standard_error": 0.079, "cells": 124, "mean_from_the_stack_with_no_layer": -0.179}, "r2SCAN": {"vacuum_step_hafnia_less_silica_eV": 0.08, "slab_gap_eV": 1.198, "highest_filled_state_shares": {"O": 0.93, "Si": 0.02, "Hf": 0.01, "Ce": 0.04, "Ac": 0.01}, "lowest_empty_state_shares": {"O": 0.04, "Si": 0.0, "Hf": 0.0, "Ce": 0.96, "Ac": 0.0}, "threshold_shift_V": -1.252, "largest_force_left_eV_per_angstrom": 0.067, "dopants": {"Ac": {"effective_coordination_number": 5.11, "oxygen_bond_angstrom": 2.497, "share_of_its_oxygens_on_Si": 0.42, "share_of_its_oxygens_on_Hf": 0.67}, "Ce": {"effective_coordination_number": 5.36, "oxygen_bond_angstrom": 2.268, "share_of_its_oxygens_on_Si": 0.75, "share_of_its_oxygens_on_Hf": 0.5}}, "Si_O_Si_bridges": 41, "oxygens_on_one_Si": 13, "O_O_bonds": 0}, "structure_from_the_learned_potentials": {"cell_angstrom": [10.5, 10.5, 28.0], "elements": "O Si O Si O O O Si O O Si Si O O Si Si O Si O Si O O O O O O Si O O Si Si O Si O O O O O O O O O Si O Si Si Si Si O O O O O O O O Si Si O O O O Si Si O O Si O O O O Si O O Hf O Hf O O O O O O O Hf Hf O Hf O O O O O O O O O O O Hf O Hf O O O Hf Hf O Hf O Hf O O O O Hf O O O O O Hf Hf Hf O Hf O Hf O O O O O Hf Hf O Hf Hf Hf O Hf O Hf O Ce O Ac Ac O Ce O O O O O", "tags": "10011010111001110001011000111001110010000001100101111000100010110011111012112111111111122212211122222221211122212221212122211111222121122221112211111111111", "positions_angstrom": [[6.871, 2.555, 17.272], [8.084, 5.656, 6.535], [2.458, 1.23, 7.732], [9.952, 2.1, 11.46], [4.084, 6.349, 9.937], [4.621, 7.228, 5.44], [2.528, 2.847, 9.768], [8.967, 0.831, 7.12], [3.396, 7.055, 12.59], [7.637, 0.138, 10.1], [2.135, 3.21, 11.315], [7.81, 8.662, 6.737], [7.625, 8.585, 8.37], [7.437, 5.349, 13.318], [3.045, 6.268, 11.249], [6.788, 9.386, 9.479], [8.011, 5.58, 8.164], [2.859, 3.557, 5.702], [8.404, 7.239, 6.208], [4.504, 3.637, 14.306], [5.014, 1.647, 7.178], [3.366, 4.772, 14.226], [8.604, 2.483, 10.551], [6.356, 9.006, 6.105], [0.539, 3.223, 7.9], [4.599, 8.04, 7.904], [7.252, 1.62, 10.649], [8.745, 5.454, 10.833], [3.962, 2.244, 14.866], [5.016, 5.669, 5.854], [3.93, 6.607, 8.33], [2.124, 8.81, 15.19], [1.282, 7.405, 9.182], [5.646, 4.228, 15.423], [9.648, 1.973, 6.171], [4.716, 5.544, 7.432], [8.819, 7.424, 12.408], [10.43, 6.488, 8.888], [6.643, 5.344, 5.77], [5.637, 10.237, 8.693], [2.336, 6.854, 8.088], [2.965, 3.714, 7.314], [6.07, 1.26, 8.325], [6.722, 1.354, 12.139], [6.663, 0.12, 13.284], [10.417, 3.417, 6.381], [4.815, 8.59, 6.374], [8.254, 8.676, 11.596], [9.85, 0.458, 8.414], [7.902, 9.663, 12.807], [5.562, 3.372, 13.104], [0.489, 3.309, 11.236], [6.853, 8.365, 10.748], [3.967, 4.629, 5.107], [7.546, 1.38, 7.678], [0.984, 8.976, 8.979], [9.818, 5.397, 15.087], [3.644, 0.997, 6.589], [3.87, 9.921, 6.159], [9.304, 4.615, 6.15], [1.693, 7.034, 10.674], [1.226, 3.705, 5.399], [9.058, 5.861, 9.348], [8.748, 5.844, 12.532], [8.76, 9.914, 6.332], [3.258, 1.998, 5.343], [10.363, 10.051, 9.676], [5.2, 10.055, 13.385], [6.094, 2.182, 9.661], [10.017, 5.336, 13.425], [9.445, 8.948, 10.498], [2.073, 2.758, 8.266], [8.937, 5.367, 18.605], [3.386, 9.211, 21.071], [6.808, 6.063, 15.421], [8.581, 7.805, 19.228], [1.634, 8.096, 21.356], [1.725, 7.879, 19.196], [1.678, 0.063, 18.905], [3.425, 5.141, 17.081], [0.061, 7.944, 17.2], [3.351, 2.681, 17.353], [5.148, 2.571, 19.195], [5.126, 5.321, 18.977], [3.388, 1.206, 18.758], [3.368, 6.452, 18.726], [3.525, 10.375, 17.088], [10.384, 0.183, 22.459], [8.633, 4.281, 22.885], [5.132, 4.28, 22.893], [3.472, 7.777, 17.208], [8.636, 1.475, 22.834], [1.636, 9.535, 22.883], [5.197, 7.829, 19.21], [0.677, 5.192, 15.924], [8.735, 0.162, 18.542], [10.383, 9.211, 21.07], [8.633, 9.533, 22.885], [5.133, 6.724, 22.836], [3.385, 5.431, 22.461], [10.381, 1.434, 20.874], [3.386, 0.18, 22.462], [1.631, 6.725, 22.828], [8.595, 2.579, 19.248], [1.63, 1.476, 22.832], [10.485, 1.207, 18.629], [10.396, 6.786, 18.791], [1.635, 2.632, 19.183], [6.884, 0.181, 22.461], [3.386, 3.961, 21.07], [8.632, 2.845, 21.359], [6.622, 10.299, 17.115], [6.88, 3.962, 21.072], [3.386, 1.434, 20.879], [5.134, 9.532, 22.888], [1.7, 3.912, 17.426], [6.878, 6.685, 20.879], [0.291, 0.11, 16.802], [6.881, 9.212, 21.069], [10.39, 2.841, 17.297], [10.384, 6.683, 20.875], [8.632, 8.096, 21.359], [6.882, 5.43, 22.463], [1.724, 9.185, 17.244], [8.743, 4.17, 15.485], [8.543, 3.71, 17.576], [5.105, 0.022, 19.111], [5.101, 9.139, 17.617], [1.637, 4.283, 22.885], [3.385, 6.684, 20.878], [5.137, 1.475, 22.838], [5.27, 7.091, 14.868], [8.635, 6.722, 22.829], [5.1, 3.86, 17.557], [6.941, 6.549, 18.761], [10.385, 3.959, 21.07], [5.134, 8.094, 21.36], [1.636, 2.845, 21.358], [10.385, 5.431, 22.458], [6.902, 5.111, 17.267], [6.898, 1.103, 18.725], [8.823, 6.692, 15.375], [5.133, 2.844, 21.362], [6.882, 1.436, 20.878], [3.181, 6.811, 14.803], [2.578, 2.078, 12.326], [3.079, 0.396, 13.935], [8.708, 9.358, 16.419], [7.258, 0.862, 14.599], [7.498, 2.925, 13.915], [6.702, 7.624, 17.02], [2.701, 4.715, 11.512], [0.129, 0.685, 10.846], [9.352, 2.108, 12.95], [1.485, 5.378, 18.742]]}, "structure_after_r2SCAN": {"cell_angstrom": [10.5, 10.5, 28.0], "elements": "O Si O Si O O O Si O O Si Si O O Si Si O Si O Si O O O O O O Si O O Si Si O Si O O O O O O O O O Si O Si Si Si Si O O O O O O O O Si Si O O O O Si Si O O Si O O O O Si O O Hf O Hf O O O O O O O Hf Hf O Hf O O O O O O O O O O O Hf O Hf O O O Hf Hf O Hf O Hf O O O O Hf O O O O O Hf Hf Hf O Hf O Hf O O O O O Hf Hf O Hf Hf Hf O Hf O Hf O Ce O Ac Ac O Ce O O O O O", "tags": "10011010111001110001011000111001110010000001100101111000100010110011111012112111111111122212211122222221211122212221212122211111222121122221112211111111111", "positions_angstrom": [[7.552, 2.747, 16.931], [8.084, 5.656, 6.535], [2.458, 1.23, 7.732], [10.036, 2.084, 11.426], [4.126, 6.331, 9.904], [4.621, 7.228, 5.44], [2.559, 2.849, 9.759], [8.967, 0.831, 7.12], [3.59, 7.121, 12.47], [7.61, 0.161, 10.125], [2.18, 3.249, 11.315], [7.81, 8.662, 6.737], [7.625, 8.585, 8.37], [7.974, 5.379, 13.342], [3.105, 6.289, 11.213], [6.802, 9.399, 9.49], [8.011, 5.58, 8.164], [2.859, 3.557, 5.702], [8.404, 7.239, 6.208], [5.105, 3.9, 13.991], [5.014, 1.647, 7.178], [3.821, 4.829, 14.09], [8.63, 2.462, 10.607], [6.356, 9.006, 6.105], [0.539, 3.223, 7.9], [4.599, 8.04, 7.904], [7.245, 1.643, 10.701], [8.912, 5.372, 10.808], [5.054, 2.369, 14.489], [5.016, 5.669, 5.854], [3.93, 6.607, 8.33], [2.677, 8.906, 15.036], [1.283, 7.406, 9.186], [6.203, 4.489, 15.18], [9.648, 1.973, 6.171], [4.716, 5.544, 7.432], [9.039, 7.449, 12.258], [10.43, 6.488, 8.888], [6.643, 5.344, 5.77], [5.637, 10.237, 8.693], [2.336, 6.854, 8.088], [2.965, 3.714, 7.314], [6.07, 1.26, 8.325], [6.749, 1.354, 12.201], [6.804, 0.13, 13.346], [10.417, 3.417, 6.381], [4.815, 8.59, 6.374], [8.304, 8.671, 11.554], [9.85, 0.458, 8.414], [7.974, 9.62, 12.79], [6.145, 3.809, 12.75], [0.536, 3.32, 11.172], [6.887, 8.354, 10.739], [3.967, 4.629, 5.107], [7.546, 1.38, 7.678], [0.984, 8.976, 8.979], [10.41, 5.517, 14.842], [3.644, 0.997, 6.589], [3.87, 9.921, 6.159], [9.304, 4.615, 6.15], [1.733, 7.047, 10.666], [1.226, 3.705, 5.399], [9.089, 5.817, 9.323], [9.166, 5.877, 12.422], [8.76, 9.914, 6.332], [3.258, 1.998, 5.343], [10.399, 10.065, 9.653], [5.37, 10.047, 13.603], [6.108, 2.185, 9.665], [10.557, 5.499, 13.173], [9.436, 9.004, 10.424], [2.073, 2.758, 8.266], [9.602, 5.581, 18.328], [4.08, 9.444, 20.798], [7.387, 6.272, 15.192], [9.255, 8.029, 18.942], [2.328, 8.33, 21.084], [2.398, 8.102, 18.943], [2.367, 0.285, 18.702], [4.085, 5.362, 16.859], [0.748, 8.135, 16.961], [3.99, 2.866, 16.976], [5.816, 2.801, 18.892], [5.8, 5.548, 18.717], [4.059, 1.445, 18.479], [4.048, 6.666, 18.49], [4.16, 10.595, 16.809], [11.079, 0.417, 22.186], [9.327, 4.515, 22.613], [5.826, 4.514, 22.62], [4.137, 7.997, 16.984], [9.33, 1.709, 22.562], [2.331, 9.769, 22.61], [5.885, 8.064, 18.947], [1.301, 5.38, 15.656], [9.447, 0.404, 18.276], [11.078, 9.445, 20.797], [9.327, 9.767, 22.612], [5.828, 6.958, 22.563], [4.08, 5.664, 22.189], [11.075, 1.668, 20.602], [4.08, 0.414, 22.189], [2.325, 6.959, 22.555], [9.25, 2.803, 18.972], [2.324, 1.71, 22.559], [11.176, 1.428, 18.369], [11.052, 6.974, 18.54], [2.361, 2.871, 18.908], [7.579, 0.415, 22.189], [4.081, 4.195, 20.798], [9.327, 3.079, 21.087], [7.332, 10.475, 16.946], [7.574, 4.196, 20.799], [4.08, 1.668, 20.607], [5.829, 9.766, 22.616], [2.36, 4.138, 17.158], [7.573, 6.918, 20.607], [1.043, 0.334, 16.548], [7.576, 9.446, 20.797], [11.078, 3.056, 17.059], [11.078, 6.917, 20.602], [9.327, 8.33, 21.086], [7.577, 5.664, 22.191], [2.387, 9.352, 17.115], [9.42, 4.237, 15.239], [9.213, 3.919, 17.305], [5.752, 0.26, 18.84], [5.766, 9.367, 17.359], [2.331, 4.517, 22.612], [4.08, 6.918, 20.605], [5.832, 1.709, 22.565], [5.816, 7.219, 14.602], [9.33, 6.956, 22.556], [5.75, 4.092, 17.287], [7.617, 6.777, 18.492], [11.079, 4.193, 20.797], [5.828, 8.328, 21.088], [2.33, 3.079, 21.085], [11.079, 5.665, 22.186], [7.556, 5.296, 17.023], [7.585, 1.326, 18.454], [9.445, 6.818, 15.182], [5.827, 3.078, 21.089], [7.577, 1.67, 20.605], [3.709, 7.001, 14.649], [2.651, 2.189, 12.385], [3.387, 0.748, 14.215], [9.391, 9.517, 16.173], [7.605, 0.855, 14.55], [7.778, 2.924, 13.964], [7.327, 7.834, 16.75], [2.729, 4.756, 11.487], [0.222, 0.703, 10.781], [9.568, 2.032, 12.952], [2.15, 5.606, 18.476]]}, "run_times": ["melt and quench of 2 cells with the learned potential PET-MAD, 64 runs (155 atoms): 1,849 to 4,348 s each on 4 vCPUs (AMD EPYC, Intel Xeon).", "r²SCAN relaxation, 128 runs (155 atoms): 403 to 8,822 s each on 16 vCPUs (AMD EPYC, Intel Xeon).", "HSE06 single point, 4 runs (155 atoms): 722 to 1,228 s each on 16 vCPUs (AMD EPYC, Intel Xeon)."]}